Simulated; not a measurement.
{"formula": "K2Au2UTe4", "space_group": "C2/m", "property": "relaxed structure and formation energy", "method": {"name": "r²SCAN+rVV10", "program": "dft", "known_error": "On compounds of Pa to Cm in our tests, with or without rVV10, it missed over 50 measured formation enthalpies by 0.07 to 0.08 eV per atom and 147 volumes by 2.2% on average. Its competing phases and elements may have used any of our builds. Put on one zero, their energies agreed within 0.13 meV per atom in nine of ten, but about one magnetic run in fifty ended in another state."}, "notes": ["DFT took every step of the relaxation. No distortion of lower symmetry was looked for, except any that an order of spins or orbitals brings, so the crystal may be unstable against one.", "The values with spin–orbit coupling rest on a further run, with no atom moved and the spins started along c. All the others leave it out. With Pa to Cm we haven't tested the coupling's effect on the formation energy against measurement, and it can differ much between functionals and between programs.", "The hull is built from a list of measured and predicted phases of these elements, in the same method. Most of those were relaxed by a learned potential and then loosely by DFT, which in a few left the potential's cell as it was.", "In our tests the cohesive energies of 22 transition metals missed by 0.4 eV per atom on average, and a compound carries its elements' errors in proportion.", "In our tests the cohesive energies of Th to Cm missed by up to 1 eV per atom.", "A label such as Te1 counts that element's sites, in the structure's order.", "The formation energy is relative to bcc K, fcc Au, α-U and trigonal Te.", "Our list of phases has no other structure of this formula, so none was compared.", "A partly filled 5f shell has several states in r²SCAN, and a calculation can end in one that is up to 0.1 eV per atom above the lowest, with another gap and another ranking of the magnetic orders.", "The moments on uranium are the spins alone, without the orbital moment, which opposes the spin and is usually as large or larger. The real moments on uranium, and their order, may be quite different, or they may vanish.", "Uranium has no stable isotope, so this crystal is radioactive.", "Its gap is called direct or indirect in the zone of the magnetic cell, which is twice as large as the crystal's primitive cell and folds its bands.", "Its band edges weren't searched for again with spin–orbit coupling, so its gap with that may be too wide. Its two gaps alone don't show whether spin–orbit coupling has inverted the bands.", "Without spin–orbit coupling, a narrow gap in r²SCAN+rVV10 of a compound of Sb, Te, Hg or Tl can be too wide as well as too narrow.", "r²SCAN+rVV10 can choose the wrong magnetic order, or give one to a crystal that really has none."], "caution": "Some of these results are doubtful; see the notes after them.", "values": {"formation_energy_eV_per_atom": -0.835, "energy_above_hull_meV_per_atom": 25, "cohesive_energy_eV_per_atom": 3.67, "band_gap_eV": 0.29, "gap_is_direct": false, "least_direct_gap_eV": 0.39, "density_g_per_cm3": 7.29, "volume_Å3_per_atom": 30.88, "magnetic_order": "antiferromagnetic", "kind_of_order_is_decided_in_this_method": true, "net_moment_μB_per_formula_unit": 0.0, "formation_energy_with_spin_orbit_eV_per_atom": -0.83, "band_gap_with_spin_orbit_eV": 0.24, "dimensions_of_bonding": 3, "is_polar": false, "nearest_neighbours_Å": {"Au–Te": 2.74, "U–Te": 3.05, "K–Te": 3.45}, "neighbours": {"K": "7 Te at 3.45 to 3.67 Å", "Au": "4 Te (1 at 2.74, 2 at 2.80 and 1 at 2.97 Å), 2 Au at 3.15 Å and 2 U at 3.61 Å [AuTe₄ tetrahedron, angles 103 to 114°]", "U": "6 Te (2 at 3.05 and 4 at 3.10 Å) and 4 Au at 3.61 Å [UTe₆ octahedron, angles 85 to 95°]", "Te1": "3 Au (2 at 2.80 and 1 at 2.97 Å), 1 U at 3.05 Å and 3 K (2 at 3.45 and 1 at 3.65 Å)", "Te2": "1 Au at 2.74 Å, 2 U at 3.10 Å and 4 K (2 at 3.55 and 2 at 3.67 Å)"}, "shortest_distances_of_other_pairs_Å": {"K–Au": 3.8, "K–K": 3.95}, "lowest_mixture_of_other_formulas": [{"formula": "KAuUTe3", "space_group": "Cmcm", "share_of_atoms": 0.667, "formation_energy_eV_per_atom": -0.925, "structure_is_from": "OQMD"}, {"formula": "KAuTe", "space_group": "P6_3/mmc", "share_of_atoms": 0.333, "formation_energy_eV_per_atom": -0.73, "structure_is_from": "the Materials Project"}], "energy_above_that_mixture_meV_per_atom": 25}, "structure": {"cell": {"a": 15.878, "b": 4.432, "c": 8.414, "beta": 110.15}, "sites": [["K", "4i", 0.1326, 0, 0.5794], ["Au", "4i", 0.3214, 0, 0.0062], ["U", "2a", 0, 0, 0], ["Te", "4i", 0.2002, 0, 0.207], ["Te", "4i", 0.4888, 0, 0.2503]], "relaxed_in": "r²SCAN+rVV10", "before_relaxation": {"source": "a calculated one from the Alexandria database", "space_group": "C2/m", "cell": {"a": 16.109, "b": 4.479, "c": 8.495, "beta": 109.49}, "sites": [["K", "4i", 0.1346, 0, 0.5858], ["Au", "4i", 0.3257, 0, 0.0098], ["U", "2a", 0, 0, 0], ["Te", "4i", 0.1976, 0, 0.2013], ["Te", "4i", 0.4916, 0, 0.2481]]}}, "notes_on_the_results": {"notes": ["Through its 4 Te, Au shares edges with 2 Au and 2 U, and corners with 2 Au (Au–Te–Au 105°) and 1 U. Through its 6 Te, U shares edges with 4 Au and 2 U, and corners with 2 Au. That count leaves out K.", "Started from a learned potential's guess instead, DFT relaxes the crystal into another form, which isn't clearly lower."]}, "run_times": {"relaxation_and_ground_state": ["The learned potential PET-OMat, first guess at the structure, which DFT may not use (9 atoms): 8 s on 4 vCPUs (AMD EPYC).", "r²SCAN+rVV10 single point, 2 runs (9 atoms, 36 k-points, spin-polarised): 38 to 57 s each on 4 vCPUs (Intel Xeon).", "r²SCAN+rVV10 single point, 29 runs: from 10 s (9 atoms, 200 k-points, light settings) to 7.6 min (36 atoms, 60 k-points, spin-polarised, light settings) on 16 vCPUs, summing to 38 min.", "r²SCAN+rVV10 relaxation, 5 runs (spin-polarised): from 2.6 min (9 atoms, 60 k-points, 4 steps) to 10 min (18 atoms, 216 k-points, 5 steps) on 16 vCPUs (Intel Xeon), summing to 31 min.", "r²SCAN+rVV10 relaxation, with its SCF unconverged (9 atoms, 36 k-points, spin-polarised): 2.2 min on 16 vCPUs (Intel Xeon).", "r²SCAN+rVV10 single point, 4 runs (18 atoms, spin-polarised): from 2.1 min (100 k-points, light settings) to 9.9 min (120 k-points, light settings) on 16 vCPUs (Intel Xeon), summing to 27 min.", "r²SCAN+rVV10 single point with band energies, 2 runs (18 atoms, 80 k-points, spin-polarised): 3.2 min (bands at 52 k-points) and 4.6 min (bands at 99 k-points) on 16 vCPUs (Intel Xeon).", "r²SCAN+rVV10 single point with band energies (18 atoms, 36 k-points, bands at 10 k-points, spin-polarised): 47 s on 16 vCPUs (Intel Xeon).", "r²SCAN+rVV10+SOC single point with band energies (18 atoms, 36 k-points, bands at 10 k-points): 2.2 min on 16 vCPUs (Intel Xeon).", "Together these used 29 vCPU-hours."]}}